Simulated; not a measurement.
{"formula": "CrPd4CuGa2", "space_group": "P4/mmm", "property": "relaxed structure and formation energy", "method": {"name": "r²SCAN", "program": "dft", "known_error": "On magnetic metals in our tests, it missed measured formation enthalpies by 0.08 eV per atom and volumes by 2% on average. Its competing phases and elements may have used any of our builds. Put on one zero, their energies agreed within 0.13 meV per atom in nine of ten, but about one magnetic run in fifty ended in another state."}, "notes": ["The hull is built from a list of measured and predicted phases of these elements, in the same method. Most of those were relaxed by a learned potential and then loosely by DFT, which in a few left the potential's cell as it was.", "In our tests the cohesive energies of 22 transition metals missed by 0.4 eV per atom on average, and a compound carries its elements' errors in proportion.", "The states at the Fermi level are averaged over about 0.1 eV.", "A label such as Ga1 counts that element's sites, in the structure's order.", "Our list of phases has no other structure of this formula, so none was compared.", "r²SCAN puts the magnetic metals Cr, Fe and Co too low in energy beside many of their compounds, so one that has been made can seem unstable, most of all where that element is among its competing phases. In our tests, the formation energies of CoSb, Co₂P, Zr₂Co, HfCo₂, FeGe, FeSi and Cr₃Si lay about 0.1 to 0.2 eV per atom above measured ones, but those of Pt's alloys with Cr or Fe (CrPt₃, FePt, FePt₃ and Fe₃Pt) lay about as far below.", "r²SCAN can give a metal moments that are too large, or that the real one lacks, and can choose the wrong order."], "values": {"formation_energy_eV_per_atom": -0.451, "energy_above_hull_meV_per_atom": 38, "cohesive_energy_eV_per_atom": 4.13, "band_gap_eV": 0.0, "states_at_fermi_level_per_eV_per_atom": 0.27, "unenhanced_sommerfeld_coefficient_mJ_per_K2_per_mol_of_atoms": 0.64, "density_g_per_cm3": 9.96, "volume_Å3_per_atom": 14.18, "magnetic_order": "ferromagnetic", "kind_of_order_is_decided_in_this_method": true, "net_moment_μB_per_formula_unit": 4.52, "dimensions_of_bonding": 3, "is_polar": false, "nearest_neighbours_Å": {"Pd–Cu": 2.63, "Pd–Ga": 2.63, "Cr–Pd": 2.7}, "neighbours": {"Cr": "8 Pd at 2.70 Å and 4 Ga at 2.85 Å [cuboctahedron]", "Pd": "2 Cu at 2.63 Å, 4 Ga (2 at 2.63 and 2 at 2.70 Å), 2 Cr at 2.70 Å and 4 Pd at 2.85 Å [cuboctahedron]", "Cu": "8 Pd at 2.63 Å and 4 Ga at 2.85 Å [cuboctahedron]", "Ga1": "8 Pd at 2.63 Å and 4 Cu at 2.85 Å [cuboctahedron]", "Ga2": "8 Pd at 2.70 Å and 4 Cr at 2.85 Å [cuboctahedron]"}, "lowest_mixture_of_other_formulas": [{"formula": "Pd2CuGa", "space_group": "I4/mmm", "share_of_atoms": 0.5, "formation_energy_eV_per_atom": -0.495, "structure_is_from": "OQMD"}, {"formula": "Pd2Ga", "space_group": "Pnma", "share_of_atoms": 0.375, "formation_energy_eV_per_atom": -0.645, "structure_is_from": "the Materials Project"}, {"formula": "Cr", "share_of_atoms": 0.125}], "energy_above_that_mixture_meV_per_atom": 38}, "structure": {"cell": {"a": 4.037, "c": 6.961}, "sites": [["Cr", "1a", 0, 0, 0], ["Pd", "4i", 0, 0.5, 0.2586], ["Cu", "1d", 0.5, 0.5, 0.5], ["Ga", "1b", 0, 0, 0.5], ["Ga", "1c", 0.5, 0.5, 0]], "relaxed_in": "r²SCAN", "before_relaxation": {"source": "a calculated one from the Open Quantum Materials Database", "space_group": "P4/mmm", "cell": {"a": 4.287, "c": 6.374}, "sites": [["Cr", "1a", 0, 0, 0], ["Pd", "4i", 0, 0.5, 0.2551], ["Cu", "1d", 0.5, 0.5, 0.5], ["Ga", "1b", 0, 0, 0.5], ["Ga", "1c", 0.5, 0.5, 0]]}}, "notes_on_the_results": {"notes": ["DFT reaches this structure both by itself and after a learned potential has taken the relaxation's first steps. No distortion of lower symmetry was looked for, except any that an order of spins or orbitals brings, so the crystal may be unstable against one.", "The formation energy is relative to antiferromagnetic bcc Cr, fcc Pd (ferromagnetic in r²SCAN, unlike the real metal; the moments lower that metal by about 10 meV per Pd atom), fcc Cu and α-Ga."]}, "run_times": {"relaxation_and_ground_state": ["The learned potential PET-OMat, first guess at the structure, which DFT may not use (8 atoms): 7 s on 4 vCPUs (Intel Xeon).", "r²SCAN single point, 15 runs (spin-polarised): from 11 s (8 atoms, 72 k-points) to 36 s (8 atoms, 720 k-points) on 4 vCPUs (Intel Xeon), summing to 6.0 min.", "r²SCAN single point, 5 runs (spin-polarised): from 8 s (16 atoms, 192 k-points, light settings) to 28 s (16 atoms, 360 k-points) on 16 vCPUs (AMD EPYC), summing to 74 s.", "r²SCAN relaxation, 3 runs (spin-polarised): from 7 s (8 atoms, 384 k-points, 5 steps) to 25 s (16 atoms, 360 k-points, 4 steps) on 16 vCPUs (AMD EPYC), summing to 39 s.", "r²SCAN relaxation, 2 runs (8 atoms, spin-polarised): 17 s (128 k-points, 2 steps) and 27 s (150 k-points, 6 steps) on 4 vCPUs (Intel Xeon).", "r²SCAN single point (16 atoms, 360 k-points, spin-polarised): 99 s on 16 vCPUs (AMD EPYC).", "r²SCAN relaxation (16 atoms, 360 k-points, spin-polarised, 6 steps): 16 min on 16 vCPUs (Intel Xeon).", "r²SCAN single point with band energies (8 atoms, 720 k-points, bands at 193 k-points, spin-polarised): 10 s on 16 vCPUs (AMD EPYC).", "Together these used 5.6 vCPU-hours."]}}